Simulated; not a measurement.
{"material": "amorphous Y₀.₆Ti₀.₄O₁.₇ on monolayer MoS₂", "family": "amorphous insulators on monolayer channels", "design": {"channel": "MoS2", "host": "Y", "guest": "Ti", "share": 0.4, "nitrogen": 0}, "what": "one periodic stack of amorphous Y₀.₆Ti₀.₄O₁.₇ and monolayer MoS₂, with two interfaces", "formula": "Mo12Ti16Y24H8O72S24", "method": "A stack is periodic, with one perfect trigonal prismatic sheet of 12 formula units between the two faces of a film of the insulator. The film was melted and quenched alone by the learned potential PET-MAD, with every mass set to 25 u, and four hydrogens on each face, which extra anions balance (two H₂O in an oxide). Restraints kept it within 21 Å, the anions apart, and each hydrogen on an anion near its face. That potential, with D3's dispersion, laid the sheet on the film and set the stack's height. Then r²SCAN+rVV10 relaxed its atoms for up to about eight steps at Γ, and r²SCAN at one other k-point lined up the sheet and the film's middle by the potentials at their atoms. The insulator's edges are medians over 6 cells of the glass alone, which PET-MAD quenched and r²SCAN relaxed. They are from PBE0 with 1/ε∞ of exact exchange, in one snapshot of PET-MAD's zero-point and 300 K vibrations. The sheet is cut from the 2H crystal, as r²SCAN+rVV10 relaxes that. Its edges are the free sheet's in HSE06, each moved as spin–orbit coupling moves r²SCAN's. The code is our DFT code, but for the crystal, the spin–orbit shifts and the glass's ε∞, which are VASP's.", "check_against_measurements": {"summary": "This method failed its check, against 20 barriers for holes by photoemission on MoS₂ and WS₂ of one or more layers. A change of insulator was 1.31 eV off (root mean square), where 0.5 was allowed and predicting no change gives 1.28. The values were 1.0 eV off, and the worst, one each of TiO₂ and ZnO, 2.5 eV. Three changes of channel on silica were 0.95 eV off, against 0.57. Six conduction edges by internal photoemission were from 0.4 eV too low to 1.4 eV too high. These figures are from before hydrogen was tethered to the anions in the melt. The channel's gap, which the barrier for electrons subtracts, is unchecked, as are the density, the permittivity and the bonds.", "properties": {}}, "caveats": ["The barriers rest on the dipoles of the film's faces, which the potential and the assumed amount of hydrogen set, and the standard errors leave that out. The potential feels no long-range field, and nothing keeps a film unpolarised. So a stack's barriers are for the film's middle, between faces whose own can differ by 2 eV. An insulator that is grown on a sheet may meet it quite differently, and its screening of the sheet's gap isn't included.", "A stack has a gap if r²SCAN gives it over 0.3 eV at its one k-point. The others are averaged in, and the mean is unsound if they are the majority.", "By our own rule, a cell is partly crystallised if its cations' strongest Bragg peak is over half a perfect crystal's. Glassy ones have 0.15 to 0.4 of it, and some lie between.", "The hybrid's gaps of these glasses can miss those of real films by about 2 eV either way. Silica's is 9.9 eV against a measured 8.9 (Afanas'ev and Stesmans, 2000).", "The quick quench leaves defects in some films, such as molecules of water, or silicon with under four anions."], "this_stack": {"electron_barrier_ev": 2.452, "hole_barrier_ev": 0.93, "r2scan_gap_at_one_k_point_ev": 1.536}, "mean_of_all_stacks": {"electron_barrier_ev": 2.565, "hole_barrier_ev": 0.818, "percent_with_a_gap": 100.0}, "partly_crystallised": false, "strongest_bragg_peak_of_the_cations": 0.333, "closest_pair_across_without_hydrogen": {"atoms": "S–O", "angstrom": 3.32}, "hydrogens_on_no_anion": 0, "oxygens_with_two_or_more_hydrogens": 1, "quench_ps": 14.4, "structure_from_learned_potential": {"lattice_angstrom": [[11.0, 0.0, 0.0], [-5.5, 9.526, 0.0], [0.0, 0.0, 24.497]], "sites_fractional": [["Mo", 0.1574, 0.6408, 0.0617], ["S", 0.8235, 0.3072, 0.9987], ["S", 0.824, 0.3065, 0.1259], ["Mo", 0.3243, 0.9737, 0.062], ["S", 0.9899, 0.639, 0.9986], ["S", 0.9909, 0.6403, 0.1255], ["Mo", 0.1572, 0.1398, 0.0615], ["S", 0.8224, 0.8043, 0.9991], ["S", 0.8233, 0.807, 0.1244], ["Mo", 0.3243, 0.4735, 0.062], ["S", 0.9913, 0.1406, 0.9977], ["S", 0.9891, 0.1376, 0.1241], ["Mo", 0.4908, 0.8062, 0.0616], ["S", 0.158, 0.4742, 0.9985], ["S", 0.1581, 0.4752, 0.1246], ["Mo", 0.4903, 0.3065, 0.0625], ["S", 0.1582, 0.9734, 0.9984], ["S", 0.1575, 0.9738, 0.1253], ["Mo", 0.6555, 0.6378, 0.0622], ["S", 0.3247, 0.3073, 0.9986], ["S", 0.3227, 0.3064, 0.1256], ["Mo", 0.8235, 0.9732, 0.0607], ["S", 0.4905, 0.639, 0.9985], ["S", 0.4903, 0.6402, 0.1256], ["Mo", 0.6569, 0.1395, 0.0622], ["S", 0.3239, 0.8073, 0.9983], ["S", 0.3245, 0.8076, 0.1252], ["Mo", 0.8235, 0.4734, 0.0624], ["S", 0.4904, 0.1405, 0.9988], ["S", 0.4902, 0.1399, 0.1258], ["Mo", 0.9912, 0.8063, 0.062], ["S", 0.6567, 0.4721, 0.999], ["S", 0.6568, 0.4729, 0.1259], ["Mo", 0.9908, 0.3066, 0.0617], ["S", 0.6568, 0.9738, 0.9978], ["S", 0.6585, 0.9725, 0.1246], ["O", 0.5361, 0.2975, 0.6942], ["Y", 0.3155, 0.1611, 0.6478], ["Y", 0.4671, 0.4527, 0.3656], ["Y", 0.4593, 0.0584, 0.5616], ["Y", 0.6793, 0.4143, 0.6171], ["Y", 0.887, 0.503, 0.3763], ["O", 0.3141, 0.8363, 0.5258], ["O", 0.5, 0.8684, 0.6], ["O", 0.0923, 0.1249, 0.6474], ["Ti", 0.1161, 0.4306, 0.5468], ["O", 0.4827, 0.9088, 0.4269], ["O", 0.7721, 0.3435, 0.4462], ["O", 0.22, 0.3403, 0.5825], ["Ti", 0.549, 0.6098, 0.7004], ["Y", 0.4389, 0.4491, 0.5497], ["O", 0.5288, 0.4905, 0.7576], ["O", 0.4953, 0.6703, 0.5395], ["O", 0.4298, 0.9237, 0.7432], ["O", 0.2394, 0.5669, 0.5016], ["Y", 0.6159, 0.1327, 0.3933], ["Y", 0.7895, 0.8049, 0.8096], ["O", 0.9927, 0.6308, 0.4523], ["Ti", 0.2982, 0.6199, 0.3297], ["O", 0.9538, 0.8648, 0.8828], ["O", 0.516, 0.2718, 0.3917], ["O", 0.0895, 0.0515, 0.4709], ["O", 0.1447, 0.6287, 0.358], ["Y", 0.0527, 0.1071, 0.5535], ["O", 0.221, 0.596, 0.6048], ["O", 0.4437, 0.3794, 0.4693], ["Ti", 0.1338, 0.512, 0.7819], ["Ti", 0.5152, 0.9538, 0.2848], ["O", 0.7614, 0.8086, 0.4755], ["O", 0.0361, 0.2715, 0.5009], ["O", 0.657, 0.9865, 0.3324], ["O", 0.0067, 0.3534, 0.8181], ["O", 0.712, 0.4947, 0.5269], ["Ti", 0.4328, 0.7806, 0.7903], ["Ti", 0.021, 0.2021, 0.7942], ["O", 0.7037, 0.5284, 0.4087], ["O", 0.7906, 0.5994, 0.8218], ["O", 0.2387, 0.2457, 0.3824], ["O", 0.4287, 0.3291, 0.2901], ["Ti", 0.4986, 0.1269, 0.7364], ["O", 0.2984, 0.47, 0.3053], ["O", 0.2063, 0.0025, 0.5804], ["O", 0.9354, 0.6146, 0.6001], ["O", 0.1484, 0.456, 0.7141], ["O", 0.307, 0.6002, 0.8107], ["O", 0.9859, 0.7805, 0.5266], ["O", 0.6475, 0.6909, 0.3385], ["Ti", 0.8268, 0.798, 0.3223], ["Y", 0.8342, 0.178, 0.2787], ["Ti", 0.3709, 0.2962, 0.761], ["O", 0.4966, 0.2509, 0.7963], ["O", 0.3139, 0.3453, 0.6907], ["Y", 0.9666, 0.828, 0.4405], ["O", 0.624, 0.0614, 0.2325], ["O", 0.6823, 0.2, 0.748], ["O", 0.042, 0.2765, 0.2329], ["O", 0.2132, 0.2592, 0.7985], ["O", 0.5837, 0.5657, 0.6313], ["Y", 0.0528, 0.5721, 0.665], ["O", 0.3062, 0.8422, 0.8281], ["Y", 0.0015, 0.1533, 0.4143], ["Ti", 0.1342, 0.3082, 0.665], ["O", 0.4577, 0.7197, 0.7098], ["Y", 0.7185, 0.8175, 0.5573], ["O", 0.4727, 0.0519, 0.6592], ["Y", 0.641, 0.848, 0.4094], ["Y", 0.1977, 0.8611, 0.3213], ["O", 0.6997, 0.981, 0.6802], ["O", 0.8573, 0.8967, 0.256], ["Y", 0.8998, 0.9577, 0.692], ["Y", 0.2692, 0.7505, 0.4403], ["O", 0.971, 0.1853, 0.7192], ["Ti", 0.9076, 0.5797, 0.5211], ["O", 0.8832, 0.9226, 0.3781], ["Y", 0.7028, 0.4199, 0.7615], ["O", 0.8259, 0.4313, 0.686], ["O", 0.2961, 0.0959, 0.7349], ["O", 0.7918, 0.3045, 0.3328], ["O", 0.4286, 0.0315, 0.3213], ["O", 0.2005, 0.9078, 0.407], ["Y", 0.8041, 0.2106, 0.5125], ["Ti", 0.514, 0.8999, 0.6739], ["O", 0.5186, 0.1592, 0.484], ["O", 0.3485, 0.7723, 0.2819], ["Ti", 0.0487, 0.8254, 0.5997], ["O", 0.9839, 0.8907, 0.7579], ["Y", 0.312, 0.1388, 0.4354], ["Y", 0.1864, 0.2381, 0.2911], ["O", 0.9049, 0.0431, 0.8241], ["O", 0.9559, 0.4425, 0.5354], ["O", 0.7769, 0.0881, 0.4376], ["O", 0.6937, 0.2219, 0.5898], ["O", 0.8313, 0.0443, 0.5605], ["O", 0.1453, 0.0067, 0.2775], ["O", 0.1289, 0.807, 0.6662], ["Y", 0.7957, 0.2139, 0.6677], ["Ti", 0.3571, 0.714, 0.5584], ["O", 0.5923, 0.8176, 0.817], ["Y", 0.1641, 0.8647, 0.7553], ["O", 0.0719, 0.6286, 0.7586], ["O", 0.9108, 0.8667, 0.6133], ["O", 0.4036, 0.6508, 0.3899], ["O", 0.9413, 0.7218, 0.3363], ["O", 0.4627, 0.2738, 0.5832], ["O", 0.7192, 0.7442, 0.7204], ["O", 0.0047, 0.3386, 0.6246], ["Ti", 0.6212, 0.3801, 0.4545], ["O", 0.9916, 0.1869, 0.3315], ["H", 0.0749, 0.3386, 0.202], ["H", 0.0559, 0.9628, 0.2583], ["H", 0.8087, 0.8549, 0.2225], ["H", 0.462, 0.2631, 0.2932], ["H", 0.9265, 0.8396, 0.9208], ["H", 0.2692, 0.798, 0.8629], ["H", 0.9868, 0.965, 0.8801], ["H", 0.8668, 0.6128, 0.8451]]}, "structure_after_r2scan": {"lattice_angstrom": [[11.0, 0.0, 0.0], [-5.5, 9.526, 0.0], [0.0, 0.0, 24.497]], "sites_fractional": [["Mo", 0.1795, 0.5946, 0.045], ["S", 0.8455, 0.2605, 0.9813], ["S", 0.8457, 0.2608, 0.109], ["Mo", 0.3467, 0.9277, 0.0452], ["S", 0.0127, 0.5943, 0.9811], ["S", 0.0126, 0.5943, 0.1088], ["Mo", 0.1792, 0.0944, 0.0452], ["S", 0.8448, 0.7607, 0.9814], ["S", 0.8453, 0.7607, 0.1087], ["Mo", 0.3461, 0.4275, 0.0449], ["S", 0.0129, 0.0945, 0.9812], ["S", 0.0125, 0.094, 0.1089], ["Mo", 0.513, 0.7609, 0.0451], ["S", 0.1793, 0.4277, 0.9812], ["S", 0.1798, 0.4281, 0.1085], ["Mo", 0.5123, 0.2602, 0.045], ["S", 0.1799, 0.9275, 0.9817], ["S", 0.1792, 0.9275, 0.109], ["Mo", 0.6786, 0.5934, 0.0449], ["S", 0.3458, 0.2606, 0.9812], ["S", 0.3459, 0.2608, 0.1089], ["Mo", 0.8459, 0.928, 0.045], ["S", 0.5126, 0.5942, 0.9811], ["S", 0.5127, 0.594, 0.1088], ["Mo", 0.6789, 0.0942, 0.0453], ["S", 0.3464, 0.761, 0.9812], ["S", 0.3465, 0.761, 0.109], ["Mo", 0.8458, 0.4274, 0.045], ["S", 0.5128, 0.094, 0.9813], ["S", 0.5125, 0.0943, 0.1092], ["Mo", 0.0124, 0.7606, 0.0452], ["S", 0.6787, 0.4267, 0.9812], ["S", 0.679, 0.4271, 0.1088], ["Mo", 0.0125, 0.2609, 0.045], ["S", 0.6793, 0.928, 0.9813], ["S", 0.6794, 0.9277, 0.1091], ["O", 0.5212, 0.3104, 0.7021], ["Y", 0.2976, 0.1638, 0.657], ["Y", 0.4616, 0.4661, 0.3714], ["Y", 0.4463, 0.071, 0.5686], ["Y", 0.6582, 0.4186, 0.6237], ["Y", 0.8819, 0.5172, 0.3831], ["O", 0.3149, 0.8519, 0.5285], ["O", 0.4722, 0.8827, 0.6101], ["O", 0.0761, 0.1353, 0.6518], ["Ti", 0.1039, 0.4461, 0.5537], ["O", 0.4717, 0.9211, 0.422], ["O", 0.7651, 0.3565, 0.4522], ["O", 0.2063, 0.3547, 0.5898], ["Ti", 0.534, 0.625, 0.7077], ["Y", 0.4236, 0.4613, 0.5565], ["O", 0.5122, 0.5052, 0.7645], ["O", 0.4966, 0.69, 0.5506], ["O", 0.4232, 0.9441, 0.7536], ["O", 0.2356, 0.5792, 0.5087], ["Y", 0.6108, 0.1491, 0.3953], ["Y", 0.7806, 0.8241, 0.8154], ["O", 0.9914, 0.651, 0.4601], ["Ti", 0.2991, 0.6352, 0.3344], ["O", 0.0285, 0.9005, 0.8615], ["O", 0.5066, 0.2831, 0.3978], ["O", 0.0812, 0.0647, 0.4749], ["O", 0.1472, 0.6476, 0.3634], ["Y", 0.046, 0.1218, 0.5576], ["O", 0.2098, 0.6103, 0.6104], ["O", 0.4357, 0.3904, 0.4769], ["Ti", 0.1235, 0.5252, 0.7892], ["Ti", 0.5176, 0.9734, 0.285], ["O", 0.7481, 0.8127, 0.4694], ["O", 0.0251, 0.2836, 0.5073], ["O", 0.6607, 0.0112, 0.333], ["O", 0.9963, 0.3642, 0.8246], ["O", 0.7018, 0.5098, 0.535], ["Ti", 0.4224, 0.7969, 0.7985], ["Ti", 0.0084, 0.2114, 0.802], ["O", 0.6961, 0.537, 0.4138], ["O", 0.7764, 0.618, 0.8295], ["O", 0.2335, 0.2599, 0.3874], ["O", 0.4225, 0.3418, 0.2955], ["Ti", 0.4861, 0.144, 0.7462], ["O", 0.29, 0.4825, 0.3085], ["O", 0.1942, 0.0109, 0.5856], ["O", 0.9529, 0.6382, 0.6024], ["O", 0.1375, 0.4708, 0.721], ["O", 0.2969, 0.6149, 0.8182], ["O", 0.9444, 0.7923, 0.5328], ["O", 0.6492, 0.707, 0.3405], ["Ti", 0.8293, 0.8113, 0.3252], ["Y", 0.8332, 0.1994, 0.2819], ["Ti", 0.3561, 0.3101, 0.769], ["O", 0.4864, 0.271, 0.8043], ["O", 0.2946, 0.3492, 0.6989], ["Y", 0.9618, 0.8431, 0.4429], ["O", 0.6305, 0.0731, 0.2315], ["O", 0.6733, 0.2236, 0.7565], ["O", 0.03, 0.2574, 0.2303], ["O", 0.1998, 0.2721, 0.8078], ["O", 0.5673, 0.5705, 0.6409], ["Y", 0.0474, 0.5912, 0.6733], ["O", 0.2983, 0.8582, 0.8385], ["Y", 0.9947, 0.169, 0.4183], ["Ti", 0.12, 0.3179, 0.6709], ["O", 0.443, 0.7366, 0.7181], ["Y", 0.731, 0.8125, 0.5532], ["O", 0.4525, 0.0664, 0.6688], ["Y", 0.6372, 0.8647, 0.4076], ["Y", 0.2025, 0.8794, 0.3269], ["O", 0.6844, 0.0018, 0.687], ["O", 0.866, 0.891, 0.2549], ["Y", 0.8771, 0.9707, 0.6945], ["Y", 0.2657, 0.7645, 0.4451], ["O", 0.9583, 0.1968, 0.7268], ["Ti", 0.898, 0.5962, 0.5267], ["O", 0.885, 0.9438, 0.3783], ["Y", 0.6901, 0.439, 0.7674], ["O", 0.8154, 0.4536, 0.6911], ["O", 0.2834, 0.1088, 0.7459], ["O", 0.787, 0.3248, 0.3363], ["O", 0.4307, 0.0538, 0.3197], ["O", 0.1991, 0.9247, 0.4121], ["Y", 0.7925, 0.2174, 0.5181], ["Ti", 0.4975, 0.9176, 0.6826], ["O", 0.512, 0.1721, 0.4905], ["O", 0.3552, 0.7893, 0.287], ["Ti", 0.0378, 0.8382, 0.6076], ["O", 0.9667, 0.9152, 0.7606], ["Y", 0.3042, 0.1527, 0.442], ["Y", 0.181, 0.2495, 0.2961], ["O", 0.9017, 0.0566, 0.838], ["O", 0.9421, 0.4528, 0.5404], ["O", 0.7688, 0.1023, 0.4408], ["O", 0.6807, 0.2303, 0.5978], ["O", 0.8222, 0.0401, 0.5607], ["O", 0.1428, 0.0196, 0.2833], ["O", 0.1136, 0.8265, 0.6766], ["Y", 0.7862, 0.2342, 0.6769], ["Ti", 0.3515, 0.7282, 0.5649], ["O", 0.5831, 0.8352, 0.825], ["Y", 0.1414, 0.8801, 0.769], ["O", 0.0629, 0.6444, 0.7674], ["O", 0.8952, 0.8679, 0.6232], ["O", 0.4045, 0.6568, 0.3941], ["O", 0.941, 0.7368, 0.3463], ["O", 0.4429, 0.2816, 0.591], ["O", 0.7028, 0.7602, 0.7289], ["O", 0.9925, 0.3541, 0.632], ["Ti", 0.6123, 0.3901, 0.4607], ["O", 0.991, 0.2163, 0.3361], ["H", 0.0547, 0.2907, 0.1935], ["H", 0.0572, 0.9775, 0.2612], ["H", 0.8, 0.8689, 0.2256], ["H", 0.4524, 0.273, 0.299], ["H", 0.0337, 0.8809, 0.9001], ["H", 0.2724, 0.8168, 0.8743], ["H", 0.0299, 0.9903, 0.8604], ["H", 0.8433, 0.6195, 0.8554]]}, "definitions": "The barrier for holes is the channel's valence edge less the insulator's, and that for electrons is the insulator's conduction edge less the channel's. By our own rule, the glass's valence edge passes over one filled level for every 20 anions, which in oxides usually puts it 0.2 to 0.7 eV under the highest, and with nitrogen can put it further. Its conduction edge passes over up to as many empty levels that are spread over fewer than ten atoms.", "run_times": ["r²SCAN and HSE06 on the channel in our DFT code, 2 runs (3 to 12 atoms): 8 to 30 s each on 16 vCPUs (AMD EPYC, Intel Xeon).", "melt, quench and vibrations of the glass with PET-MAD, 6 runs (100 atoms): 2,021 to 2,573 s each on 4 vCPUs (AMD EPYC).", "r²SCAN relaxation of the glass in our DFT code, 6 runs (100 atoms): 117 to 569 s each on 16 vCPUs (AMD EPYC, Intel Xeon).", "levels of the glass in our DFT code, once with HSE06 and twice with dielectric-dependent PBE0, 6 runs (100 atoms): 233 to 410 s each on 16 vCPUs (AMD EPYC, Intel Xeon).", "melt and quench of the film with PET-MAD, 16 runs (120 atoms): 960 to 2,424 s each on 4 vCPUs (AMD EPYC, Intel Xeon).", "relaxation of the sheet on the film with PET-MAD and D3, 16 runs (156 atoms): 257 to 1,316 s each on 4 vCPUs (AMD EPYC, Intel Xeon).", "r²SCAN+rVV10 relaxation of the stack in our DFT code, 15 runs (156 atoms): 80 to 132 s each on 16 vCPUs (AMD EPYC, Intel Xeon).", "r²SCAN+rVV10 relaxation of the stack in our DFT code, with no result as it stopped with an error, 2 runs: 105 to 126 s each on 16 vCPUs (AMD EPYC)."]}